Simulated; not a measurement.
{"formula": "LiICl6", "space_group": "C2/m", "property": "orbital make-up of the electronic states", "method": {"name": "r²SCAN+rVV10, with Löwdin's projections of the states", "program": "our DFT code", "known_error": "In our tests on 61 crystals, our DFT code and VASP agreed within 0.05 eV on a centre and 1 point on a share nine times in ten, but another choice of orbitals often changes a share by 10 to 60% of itself, and typically moves a centre by 0.1 eV, or by 0.3 for an early metal's d and 0.7 for a metal's p."}, "notes": ["Our DFT code projects the states on free atoms' orbitals, made orthogonal by Löwdin's method, and our own script averages over energy, so counts and shares are approximate.", "A shell's centre is the mean energy of the middle 80% of its filled states, over all its element's atoms, and its marks are the means around their 10% and 90% points. Its count includes its share of the bonds, so a formally empty shell has one too.", "Energies are from the valence-band top, and states are counted down to −17 eV. A shell may have gaps between its marks, so its centre is a mean and needn't be a level. Weight in a distant band can pull a mark far out, and the centre too.", "The shares of the highest filled and the lowest empty state are means over any states that are degenerate with them. Those within 0.3 eV can differ, since a flatter band nearby can outweigh that state.", "The rest of the states lies in shells that aren't named, such as most elements' outer s, or in no orbital, as between the atoms. Most metals' empty p shells aren't projected on, so their neighbours' counts and shares take in part of that weight.", "These states are calculated without spin–orbit coupling, which would split I 5p.", "The remaining notes are on the crystal's structure and ground state.", "The gap of a halide in r²SCAN+rVV10 is typically 25 to 35% too narrow, by our tests.", "With spin–orbit coupling a gap in r²SCAN+rVV10 is usually too narrow, so it needn't be nearer the real one than the gap without."], "caution": "The crystal's structure or ground state is in some doubt; see the notes after the results.", "values": {"filled_shells": {"I 5p": {"electrons_per_atom": 3.3, "centre_eV": null, "lower_mark_eV": null, "upper_mark_eV": -5.3}, "Cl 3p": {"electrons_per_atom": 5.4, "centre_eV": -1.5, "lower_mark_eV": -4.0, "upper_mark_eV": -0.4}}, "shares_within_0.3_eV_of_the_valence_band_top_percent": {"Cl 3p": 91, "the rest": 9}, "shares_within_0.3_eV_of_the_conduction_band_bottom_percent": {"Cl 3p": 51, "I 5p": 43, "the rest": 6}, "shares_of_the_highest_filled_state_percent": {"Cl 3p": 88, "the rest": 12}, "shares_of_the_lowest_empty_state_percent": {"Cl 3p": 49, "I 5p": 45, "the rest": 6}}, "structure": {"cell": {"a": 6.364, "b": 10.777, "c": 7.2, "beta": 124.8}, "sites": [["Li", "2a", 0, 0, 0], ["I", "2c", 0, 0, 0.5], ["Cl", "4i", 0.472, 0, 0.7346], ["Cl", "8j", 0.0046, 0.1606, 0.7543]], "relaxed_in": "r²SCAN+rVV10", "starting_structure": "a calculated one from the Alexandria database"}, "ground_state": {"method": "r²SCAN+rVV10", "program": "our DFT code", "energy_above_hull_meV_per_atom": 46, "magnetic_order": "none"}, "notes_on_the_results": {"notes": ["Part of I 5p lies far down, among the s bands, which pull its lower mark down to −14.3 eV, and can pull its centre too, which comes out at −6.38 eV, so neither is given as a value.", "The remaining notes are on the crystal's structure and ground state.", "The crystal's relaxation moved far from the starting structure."]}, "run_times": {"this_property": ["Our DFT code, r²SCAN+rVV10 single point with density of states (8 atoms, 5×5×5 k-mesh, 1,210-point k-mesh for the density of states): 26 s on 16 vCPUs (Intel Xeon)."]}}